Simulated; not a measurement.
{"formula": "Na3VO4·3H2O", "space_group": "R3", "property": "point defect", "of": {"defect": "interstitial O"}, "method": {"name": "r²SCAN supercell at one k-point, searched from several starting structures in PBEsol, corrected for its size, and set against HSE06's band edges", "program": "VASP 6.6.1, with our DFT code for the band edges and the permittivity, and pydefect 0.10.1 for the correction"}, "notes": ["Charges from +2 to −2 were calculated, in a supercell of 102 atoms whose images lie 10.1 Å apart. There, at one mean-value k-point, away from Γ, VASP relaxed 16 defect structures with PBEsol, and then, with r²SCAN, the best at each charge that the defect held. A relaxation stops, often at its first step in the second functional, once it is predicted to gain under 4 meV more in the first or 8 meV in the second, and that gain is counted. One that runs out of steps may have up to 50 meV left. The size correction (after Kumagai and Oba) uses a static permittivity of 6.6 to 6.9 by axis.", "Each charge's spin was chosen at a k-point that splits degenerate levels, and in PBEsol unless another came close there, so a higher one may be the true one. Only its likeliest places were calculated, so a lower one may have been missed. Only the nearest neighbours are listed, so longer bonds may be left out.", "The remaining notes are on the crystal's structure and ground state.", "In a chromate or an alkali metal's vanadate, the gap in r²SCAN can be too wide, as four were by 15 to 23% in our tests."], "caution": "Some of these results are doubtful; see the notes after them.", "structure": {"cell": {"a": 8.438, "c": 7.711}, "sites": [["Na", "9b", 0.0188, 0.2317, 0], ["V", "3a", 0, 0, 0.5888], ["O", "3a", 0, 0, 0.8089], ["O", "9b", 0.0831, 0.2171, 0.5048], ["O", "9b", 0.1243, 0.6891, 0.8624], ["H", "9b", 0.0145, 0.6748, 0.1863], ["H", "9b", 0.0371, 0.8336, 0.3049]], "relaxed_in": "r²SCAN", "starting_structure": "a calculated one from the Materials Project"}, "values": {"stable_charges": null, "transition_levels": null, "formation_energy_with_fermi_level_at_valence_band_top_eV": null, "formation_energy_with_fermi_level_in_mid_gap_eV": null}, "ground_state": {"method": "r²SCAN", "program": "our DFT code", "energy_above_hull_meV_per_atom": 0, "magnetic_order": "none"}, "notes_on_the_results": {"notes": ["The band edges are HSE06's, by our DFT code, 5.7 eV apart. Aligned by the mean electrostatic potential, HSE06's valence-band top lies 0.72 eV below r²SCAN's, and its conduction-band bottom 0.59 eV above r²SCAN's, whose gap is 4.40 eV with the supercell's settings. Unless it is said below, a deep level stays put while those edges move, so its depth changes by that edge's shift.", "The defect's levels aren't settled, since at a charge of +2 a run didn't finish or didn't settle.", "The study goes on without counting those runs of the defect, so none of the numbers below is settled. As the Fermi level rises through the gap, the defect's charge goes from +1 to 0, then −2. (+1/0) lies 1.20 eV above the valence-band top and 4.51 eV below the conduction-band bottom. (0/−2) lies 3.73 eV above the valence-band top and 1.97 eV below the conduction-band bottom. It takes more than one electron at once (negative U), and there the charge −1 lies 0.27 eV higher.", "At a charge of −2, it has 3 H at 1.13 Å, and 3 H atoms have moved 0.8 Å off their sites. At a charge of 0, it has 1 O at 1.49 Å, and one O atom has moved 0.7 Å away from it. At a charge of +1, with one unpaired electron and 87% of the atoms' spin on two O, it has 1 O at 1.35 Å.", "Formation energy, not settled: 2.10 eV with the Fermi level in mid-gap (0.91 eV at the valence-band top and −1.84 eV at the conduction-band bottom), under the conditions of growth that favour the defect most, with a chemical potential, counted from the element at 0 K, of −1.10 eV for O, in equilibrium with O₂ gas at 1000 K and 1 bar. Under the conditions that favour it least, it costs 0.73 eV more. Where the energy is below zero, the defect would form until it had moved the Fermi level.", "At a charge of −2 the defect can capture a hole from the valence-band top, which frees 3.47 eV. Its luminescence isn't settled, since its levels aren't, so these numbers are only for information. The atoms then move, by 7.5 amu^½ Å in mass-weighted distance, and give 1.76 eV to phonons, so the emission peaks at 1.70 eV. Of that relaxation, 0.46 eV is the correction for the cell's size, mostly for the ions' polarisation beyond it. The motion and its forces are only those within the cell. By the forces that set off that motion, the phonons' mean energy is 91 meV, and so the Huang–Rhys factor is 19. That makes the band 0.94 eV wide at half its height in the cold, and 0.97 eV at 300 K. The two states' parabolas cross 0.41 eV up, which is the classical barrier to capture without light. Any error in HSE06's gap passes into these energies. This capture is at the level (−1/−2), 3.47 eV above the valence-band top and 2.24 eV below the conduction-band bottom. That isn't among the levels above, since the state at a charge of −1 misses being stable by 0.27 eV where it comes nearest. In that state, with one unpaired electron and 85% of the atoms' spin on two O, it has 1 H at 1.12 Å, and one O atom has moved 1.0 Å away from it.", "At a charge of +2 at least one starting structure didn't settle, or rearranged the whole cell, and is left out."], "on_the_method": {"known_error": "This sort of defect wasn't checked systematically, but donors' levels deeper than 0.1 eV were 0.4 eV from measured ones on average, and anion vacancies' 0.6 eV; formation energies were 0.5 eV off for Schottky and Frenkel pairs, nearly all in halides, and a like calculation of neutral oxygen vacancies was 0.8 eV off."}}, "run_times": {"this_property": ["Our DFT code, r²SCAN single point (17 atoms, 4×4×4 k-mesh): 8 s on 4 vCPUs (Intel Xeon).", "Our DFT code, HSE06 single point with band energies (17 atoms, 54 k-points, bands at 3 k-points): 36 s on 16 vCPUs (Intel Xeon).", "Our DFT code, r²SCAN single point with band energies (17 atoms, 128 k-points, bands at 4 k-points): 10 s on 4 vCPUs (Intel Xeon).", "Our DFT code, r²SCAN DFPT Γ-point phonons, permittivity and Born charges with their ground state (17 atoms, 4×4×4 k-mesh, further k-points of its own for the field's response): 22 s on 16 vCPUs (AMD EPYC).", "pydefect, finite-size charge corrections, 18 runs: 2 to 4 s each on 4 vCPUs, summing to 48 s.", "Its runs, timed or not, include those on the perfect crystal, and any on an element, but not those behind its hull of competing phases."]}}